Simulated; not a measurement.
{"formula": "V3PtBe8", "space_group": "P3m1", "property": "relaxed structure and formation energy", "method": {"name": "r²SCAN", "program": "dft", "known_error": "On magnetic metals in our tests, it missed measured formation enthalpies by 0.08 eV per atom and volumes by 2% on average. Its competing phases and elements may have used any of our builds. Put on one zero, their energies agreed within 0.13 meV per atom in nine of ten, but about one magnetic run in fifty ended in another state."}, "notes": ["A learned potential took the relaxation's first steps, and DFT finished it. No distortion of lower symmetry was looked for, except any that an order of spins or orbitals brings, so the crystal may be unstable against one.", "The values with spin–orbit coupling rest on a further run, with no atom moved and the spins started along c. All the others leave it out.", "The hull is built from a list of measured and predicted phases of these elements, in the same method. Most of those were relaxed by a learned potential and then loosely by DFT, which in a few left the potential's cell as it was.", "In our tests the cohesive energies of 22 transition metals missed by 0.4 eV per atom on average, and a compound carries its elements' errors in proportion.", "The states at the Fermi level are averaged over about 0.1 eV.", "A label such as V1 counts that element's sites, in the structure's order.", "The formation energy is relative to bcc V, fcc Pt and hcp Be.", "Our list of phases has no other structure of this formula, so none was compared.", "r²SCAN can give a metal moments that are too large, or that the real one lacks, and can choose the wrong order."], "values": {"formation_energy_eV_per_atom": -0.392, "energy_above_hull_meV_per_atom": 0, "cohesive_energy_eV_per_atom": 4.57, "band_gap_eV": 0.0, "states_at_fermi_level_per_eV_per_atom": 0.34, "unenhanced_sommerfeld_coefficient_mJ_per_K2_per_mol_of_atoms": 0.8, "density_g_per_cm3": 5.97, "volume_Å3_per_atom": 9.74, "magnetic_order": "ferrimagnetic", "kind_of_order_is_decided_in_this_method": true, "net_moment_μB_per_formula_unit": 1.08, "formation_energy_with_spin_orbit_eV_per_atom": -0.392, "band_gap_with_spin_orbit_eV": 0.0, "states_at_fermi_level_with_spin_orbit_per_eV_per_atom": 0.34, "dimensions_of_bonding": 3, "is_polar": true, "nearest_neighbours_Å": {"Be–Be": 2.14, "V–Be": 2.52, "Pt–Be": 2.53}, "neighbours": {"V1": "12 Be (6 at 2.54, 3 at 2.55 and 3 at 2.60 Å), 1 V at 2.60 Å and 3 Pt at 2.70 Å", "V2": "12 Be (6 at 2.53, 3 at 2.56 and 3 at 2.57 Å) and 4 V (1 at 2.60 and 3 at 2.66 Å)", "V3": "12 Be (3 at 2.52, 3 at 2.54 and 6 at 2.56 Å), 1 Pt at 2.65 Å and 3 V at 2.66 Å", "Pt": "12 Be (6 at 2.53, 3 at 2.56 and 3 at 2.62 Å) and 4 V (1 at 2.65 and 3 at 2.70 Å)", "Be1": "6 Be (3 at 2.16 and 3 at 2.21 Å) and 6 V (3 at 2.54 and 3 at 2.56 Å) [icosahedron]", "Be2": "6 Be (3 at 2.19 and 3 at 2.21 Å), 3 V at 2.55 Å and 3 Pt at 2.56 Å [icosahedron]", "Be3": "6 Be at 2.15 to 2.21 Å, 5 V (1 at 2.52, 2 at 2.53 and 2 at 2.54 Å) and 1 Pt at 2.62 Å [icosahedron]", "Be4": "6 Be (2 at 2.14, 1 at 2.16 and 3 at 2.21 Å), 2 Pt at 2.53 Å and 4 V (2 at 2.56, 1 at 2.57 and 1 at 2.60 Å) [icosahedron]"}, "lowest_mixture_of_other_formulas": [{"formula": "VBe2", "space_group": "P6_3/mmc", "share_of_atoms": 0.512, "formation_energy_eV_per_atom": -0.246, "structure_is_from": "the Materials Project"}, {"formula": "PtBe5", "space_group": "F-43m", "share_of_atoms": 0.39, "formation_energy_eV_per_atom": -0.484, "structure_is_from": "the Materials Project"}, {"formula": "V13Pt3", "space_group": "Fm-3", "share_of_atoms": 0.098, "formation_energy_eV_per_atom": -0.419, "structure_is_from": "our own calculations"}], "energy_above_that_mixture_meV_per_atom": -36}, "structure": {"cell": {"a": 4.344, "c": 7.15}, "sites": [["V", "1a", 0, 0, 0], ["V", "1a", 0, 0, 0.3639], ["V", "1b", "1/3", "2/3", 0.4897], ["Pt", "1b", "1/3", "2/3", 0.8606], ["Be", "1c", "2/3", "1/3", 0.4358], ["Be", "1c", "2/3", "1/3", 0.9325], ["Be", "3d", 0.4981, 0.5019, 0.183], ["Be", "3d", 0.836, 0.164, 0.68]], "relaxed_in": "r²SCAN", "before_relaxation": {"source": "a guess, made by putting other elements into another crystal's structure, and relaxing or resizing it with learned potentials", "space_group": "P3m1", "cell": {"a": 4.353, "c": 7.098}, "sites": [["V", "1a", 0, 0, 0], ["V", "1a", 0, 0, 0.3565], ["V", "1b", "1/3", "2/3", 0.4827], ["Pt", "1b", "1/3", "2/3", 0.8574], ["Be", "1c", "2/3", "1/3", 0.4299], ["Be", "1c", "2/3", "1/3", 0.9279], ["Be", "3d", 0.4978, 0.5022, 0.1782], ["Be", "3d", 0.8363, 0.1637, 0.6741]]}}, "notes_on_the_results": {"notes": ["The relaxed crystal is itself among the listed phases, one built by analogy with a form of V₃TcBe₈."]}, "run_times": {"relaxation_and_ground_state": ["The learned potential PET-OMat, first guess at the structure, which DFT may not use (12 atoms): 8 s on 4 vCPUs (AMD EPYC).", "r²SCAN single point (12 atoms, 108 k-points, spin-polarised): 47 s on 4 vCPUs (Intel Xeon).", "r²SCAN relaxation (12 atoms, 450 k-points, spin-polarised, 7 steps): 22 s on 16 vCPUs (Intel Xeon).", "r²SCAN single point, 7 runs (12 atoms, light settings): from 13 s (320 k-points) to 43 s (320 k-points, spin-polarised) on 4 vCPUs (Intel Xeon), summing to 3.1 min.", "r²SCAN single point, 12 runs (spin-polarised): from 14 s (24 atoms, 192 k-points, light settings) to 68 s (24 atoms, 160 k-points, light settings) on 16 vCPUs (Intel Xeon), summing to 7.2 min.", "r²SCAN single point with band energies, 3 runs (12 atoms, 972 k-points, spin-polarised): from 19 s (bands at 9 k-points) to 44 s (bands at 24 k-points) on 16 vCPUs (Intel Xeon), summing to 1.7 min.", "r²SCAN single point with density of states (12 atoms, 196 k-points, 1,568-point k-mesh for the density of states, spin-polarised): 15 s on 16 vCPUs (Intel Xeon).", "r²SCAN+SOC single point with density of states (12 atoms, 196 k-points, 1,568-point k-mesh for the density of states): 51 s on 16 vCPUs (Intel Xeon).", "Together these used 3.0 vCPU-hours."]}}